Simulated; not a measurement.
{"formula": "Sc2TiPt3", "space_group": "Immm", "property": "orbital make-up of the electronic states", "method": {"name": "r²SCAN, with Löwdin's projections of the states", "program": "our DFT code", "known_error": "In our tests on 61 crystals, our DFT code and VASP agreed within 0.05 eV on a centre and 1 point on a share nine times in ten, but another choice of orbitals often changes a share by 10 to 60% of itself, and typically moves a centre by 0.1 eV, or by 0.3 for an early metal's d and 0.7 for a metal's p."}, "notes": ["Our DFT code projects the states on free atoms' orbitals, made orthogonal by Löwdin's method, and our own script averages over energy, so counts and shares are approximate.", "A shell's centre is the mean energy of the middle 80% of its filled states, over all its element's atoms, and its marks are the means around their 10% and 90% points. Its count includes its share of the bonds, so a formally empty shell has one too.", "Energies are from the Fermi level, and states are counted down to −12 eV, or −17 for Sc 3d and Ti 3d. A shell may have gaps between its marks, so its centre is a mean and needn't be a level. Weight in a distant band can pull a mark far out, and the centre too.", "Densities of states are of both spins, and are converged to about 5%, except beside narrow peaks and in dips. Those at the Fermi level are averaged over about 0.1 eV, so beside a steep edge they take in its tail.", "The rest of the states lies in shells that aren't named, such as most elements' outer s, or in no orbital, as between the atoms. Most metals' empty p shells aren't projected on, so their neighbours' counts and shares take in part of that weight.", "The d shell of Sc is wide enough to take in part of the neighbours' states, so its weight in the filled states and at the Fermi level can be too high.", "These states are calculated without spin–orbit coupling, which would split Pt 5d."], "values": {"filled_shells": {"Sc 3d": {"electrons_per_atom": 1.8, "centre_eV": -2.44, "lower_mark_eV": -5.0, "upper_mark_eV": -0.3}, "Ti 3d": {"electrons_per_atom": 2.8, "centre_eV": -2.86, "lower_mark_eV": -5.5, "upper_mark_eV": -0.3}, "Pt 5d": {"electrons_per_atom": 9.0, "centre_eV": -3.86, "lower_mark_eV": -5.2, "upper_mark_eV": -2.2}}, "states_at_the_fermi_level_per_eV_per_atom": 0.46, "mean_states_per_eV_per_atom_in_ranges_from_the_fermi_level": {"−1.5 to 0 eV": 0.49, "−0.3 to 0 eV": 0.58, "0 to 0.3 eV": 0.37, "0 to 1.5 eV": 0.9}, "shares_at_the_fermi_level_percent": {"Sc 3d": 36, "Ti 3d": 21, "Pt 5d": 11, "the rest": 32}, "states_at_the_fermi_level_per_eV_per_atom_of_its_element": {"Sc 3d": 0.49, "Ti 3d": 0.57, "Pt 5d": 0.1}}, "structure": {"cell": {"a": 3.294, "b": 4.314, "c": 14.824}, "sites": [["Sc", "4i", 0, 0, 0.3241], ["Ti", "2b", 0, 0.5, 0.5], ["Pt", "2d", 0.5, 0, 0.5], ["Pt", "4i", 0, 0, 0.1366]], "relaxed_in": "r²SCAN", "starting_structure": "a calculated one from the Alexandria database"}, "ground_state": {"method": "r²SCAN", "program": "our DFT code", "energy_above_hull_meV_per_atom": 0, "magnetic_order": "none"}, "notes_on_the_results": {"notes": ["Within 1.5 eV of the Fermi level the density of states, per eV and atom and averaged over about 0.1 eV, is highest (1.40) at the upper end of that range. Within 1.5 eV of the Fermi level it is lowest (0.22) at −1.20 eV."]}, "run_times": {"this_property": ["Our DFT code, r²SCAN single point with density of states (6 atoms, 11×11×11 k-mesh, 20×20×20 k-mesh for the density of states): 31 s on 16 vCPUs (AMD EPYC)."]}}